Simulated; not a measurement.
{"formula": "FeCoAl2", "space_group": "P4/mmm", "property": "magnetocrystalline anisotropy and orbital moments", "method": {"name": "r²SCAN with spin–orbit coupling, in the projected form, by second variation, summed by tetrahedra", "program": "dft", "known_error": "On 20 ferromagnetic metals in our tests, given their measured structures and orders, it had the measured easy direction for 16 and the anisotropy constant within a factor of two for 10, but another order can reverse its sign. r²SCAN has no unique form for spins that can tilt. On 60 random magnets with small cells, in the DFT code but with smearing, older PAW data and coarser k-meshes, the spin–orbit part in its multicollinear form, which we trust less, differed from the projected form's by a median of 21%, and had the other sign for 6. In the projected form, second variation came within 10% of self-consistent runs for 56 of the 58 of those that had both."}, "notes": ["The anisotropy field is 2K/M, the magnetic hardness is √(K/μ₀M²), and the bound on the energy product is for a coercivity as large as that field.", "The anisotropy is for 0 K, and includes the dipolar energy. We haven't tested the orbital moments against measurements.", "The remaining notes are on the crystal's structure and ground state.", "r²SCAN puts the magnetic metals Cr, Fe and Co too low in energy beside many of their compounds, so one that has been made can seem unstable, most of all where that element is among its competing phases.", "r²SCAN can give a metal moments that are too large, or that the real one lacks, and can choose the wrong order."], "caution": "The crystal's structure or ground state is in some doubt; see the notes after the results.", "structure": {"cell": {"a": 4.066, "c": 2.848}, "sites": [["Fe", "1a", 0, 0, 0], ["Co", "1c", 0.5, 0.5, 0], ["Al", "2e", 0, 0.5, 0.5]], "relaxed_in": "r²SCAN", "starting_structure": "a calculated one from the Open Quantum Materials Database"}, "values": {"anisotropy_constant_MJ_per_m3": 0.59, "anisotropy_energy_meV_per_magnetic_atom": 0.086, "easy_axis": "c", "direction_is_clear_of_the_k_point_error": true, "anisotropy_field_T": 7.2, "magnetic_hardness_parameter": 4.16, "bound_on_the_energy_product_kJ_per_m3": 8, "spin_magnetisation_T": 0.21, "orbital_moments_μB": {"spins along c": {"Fe": 0.054, "Co": 0.036}, "spins along a": {"Fe": 0.051, "Co": 0.036}}}, "ground_state": {"method": "r²SCAN", "program": "dft", "energy_above_hull_meV_per_atom": 44, "magnetic_order": "ferrimagnetic"}, "notes_on_the_results": {"notes": ["In the calculated order, spins are parallel out to 2.85 Å, and opposed in all of the Co–Fe pairs at 2.88 Å and in all at 4.05 Å. The real crystal's pattern can be another.", "Spin–orbit coupling is added to the collinear state by second variation. In r²SCAN the spin moments within atomic spheres are Fe 1.77, Co −0.90 μB. The magnetic atoms are taken to be those of Fe and Co.", "The easy axis is c. Spins at right angles to it, along a, cost 0.086 meV per magnetic atom more, so K = 0.59 MJ/m³, to within about 0.05 from the k-points and how they are summed.", "In meV per magnetic atom, the energy along a less that along c is made of +0.073 from spin–orbit coupling in second variation with smearing, +0.000 from removing the smearing and +0.013 from the dipolar fields between the atoms (without a sample's shape). Half the change in each element's spin–orbit energy is Fe +0.056, Co +0.014, Al +0.001. That splits what two elements cause together equally between them, and would add up to the first part if second order were exact.", "Orbital moments are means over a site's atoms, projected on orthogonalised (Löwdin) atomic orbitals, in second variation, and positive where parallel to the atom's spin.", "The dipolar part is summed over the spin density of the run without spin–orbit coupling. It leaves out each atom's field on itself, taking an atom to be all the points that lie nearest to it. With touching spheres as the atoms, it would be +0.011 meV per magnetic atom, in place of +0.013.", "In its projected form, r²SCAN sees the spin density only along the direction that is being tested, so a tilt of the spins away from that direction has no exchange field.", "The finest k-mesh has 8,424 points. The directions' energies are summed on it by tetrahedra, which have no smearing but converge more slowly with the k-mesh. The density, the spin and orbital moments and the elements' shares have a Gaussian smearing of 0.1 eV. The PAW data and the cutoff, of 561 eV, are the defaults of the DFT code.", "The remaining notes are on the crystal's structure and ground state.", "Another structure of this formula, one built by analogy with a form of CoNiAl₂, in space group P4/mmm too but with its atoms arranged differently, lies 29 meV per atom below the crystal."]}, "run_times": {"this_property": ["r²SCAN single point (4 atoms, 1,053 k-points, spin-polarised): 10 s on 4 vCPUs (Intel Xeon).", "NumPy and SciPy, dipolar sum over the spin density: 1 s on 4 vCPUs (Intel Xeon).", "r²SCAN single point with force-theorem magnetic anisotropy, continued from the converged state (4 atoms, 1,053 k-points, 8,424-point k-mesh for the non-self-consistent bands, spin-polarised): 64 s on 4 vCPUs (Intel Xeon).", "Together these used 5.0 vCPU-minutes."]}}